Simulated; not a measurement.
{"formula": "Ni12CuAl3", "space_group": "P4/mmm", "property": "magnetocrystalline anisotropy and orbital moments", "method": {"name": "r²SCAN with spin–orbit coupling, in the projected form, by second variation, summed by tetrahedra, without the spins' canting", "program": "dft", "known_error": "On 20 ferromagnetic metals in our tests, given their measured structures and orders, it had the measured easy direction for 16 and the anisotropy constant within a factor of two for 10, but another order can reverse its sign. r²SCAN has no unique form for spins that can tilt. On 60 random magnets with small cells, in the DFT code but with smearing, older PAW data and coarser k-meshes, the spin–orbit part in its multicollinear form, which we trust less, differed from the projected form's by a median of 21%, and had the other sign for 6."}, "notes": ["The anisotropy is for 0 K, and includes the dipolar energy. We haven't tested the orbital moments against measurements.", "An element's sites are numbered as they come in the structure.", "The remaining notes are on the crystal's structure and ground state.", "r²SCAN can give a metal moments that are too large, or that the real one lacks, and can choose the wrong order."], "caution": "Some of these results are doubtful; see the notes after them.", "structure": {"cell": {"a": 3.517, "c": 14.103}, "sites": [["Ni", "1a", 0, 0, 0], ["Ni", "1b", 0, 0, 0.5], ["Ni", "2g", 0, 0, 0.2492], ["Ni", "4i", 0, 0.5, 0.1237], ["Ni", "4i", 0, 0.5, 0.3744], ["Cu", "1c", 0.5, 0.5, 0], ["Al", "1d", 0.5, 0.5, 0.5], ["Al", "2h", 0.5, 0.5, 0.2488]], "relaxed_in": "r²SCAN", "starting_structure": "a calculated one from the Alexandria database"}, "values": {"anisotropy_constant_MJ_per_m3": 0.0074, "anisotropy_energy_meV_per_magnetic_atom": 0.0007, "easy_axis": "c", "direction_is_clear_of_the_k_point_error": false, "spin_magnetisation_T": 0.32, "orbital_moments_μB": {"spins along c": {"Ni1": 0.046, "Ni2": 0.017, "Ni3": 0.021, "Ni4": 0.033, "Ni5": 0.022, "Cu": 0.009}, "spins along a": {"Ni1": 0.037, "Ni2": 0.023, "Ni3": 0.024, "Ni4": 0.036, "Ni5": 0.02, "Cu": 0.005}}}, "ground_state": {"method": "r²SCAN", "program": "dft", "energy_above_hull_meV_per_atom": 20, "magnetic_order": "ferromagnetic"}, "notes_on_the_results": {"notes": ["Spin–orbit coupling is added to the collinear state by second variation. In r²SCAN the spin moments within atomic spheres are Ni1 0.61, Ni2 0.38, Ni3 0.42, Ni4 0.53, Ni5 0.38, Cu 0.07, Al1 −0.03, Al2 −0.03 μB.", "The easy axis comes out as c. Spins at right angles to it, along a, cost 0.0007 meV per magnetic atom more, so K = 0.0074 MJ/m³, to within about 0.0195 from the k-points and how they are summed. K is too near its error, so which direction is easier isn't settled.", "In meV per magnetic atom, the energy along a less that along c is made of +0.0025 from spin–orbit coupling in second variation with smearing, −0.0017 from removing the smearing and −0.0002 from the dipolar fields between the atoms (without a sample's shape). Half the change in each element's spin–orbit energy is Ni −0.0014, Cu +0.0045, Al +0.0000. That splits what two elements cause together equally between them, and would add up to the first part if second order were exact. The shares leave out what removing the smearing adds, so they are at best a rough guide to which element causes the anisotropy.", "Orbital moments are means over a site's atoms, projected on orthogonalised (Löwdin) atomic orbitals, in second variation, and positive where parallel to the atom's spin.", "The anisotropy field 2|K|/M would be 0.058 T and the hardness 0.30, but no field, magnetic hardness or energy product is given as a value, since K's sign isn't settled.", "The dipolar part is summed over the spin density of the run without spin–orbit coupling. It leaves out each atom's field on itself, taking an atom to be all the points that lie nearest to it.", "In its projected form, r²SCAN sees the spin density only along the direction that is being tested, so a tilt of the spins away from that direction has no exchange field. Symmetry lets the spins cant when they lie along some of these directions. The projected form leaves out the energy of that canting, which can exceed the whole anisotropy, and reverse its sign.", "The finest k-mesh has 2,904 points. The directions' energies are summed on it by tetrahedra, which have no smearing but converge more slowly with the k-mesh. The density, the spin and orbital moments and the elements' shares have a Gaussian smearing of 0.1 eV. The PAW data and the cutoff, of 528 eV, are the defaults of the DFT code."]}, "run_times": {"this_property": ["r²SCAN single point (16 atoms, 363 k-points, spin-polarised): 33 s on 8 vCPUs (Intel Xeon).", "NumPy and SciPy, dipolar sum over the spin density: 7 s on 8 vCPUs (Intel Xeon).", "r²SCAN single point with force-theorem magnetic anisotropy, continued from the converged state (16 atoms, 363 k-points, 2,904-point k-mesh for the non-self-consistent bands, spin-polarised): 5.6 min on 8 vCPUs (Intel Xeon).", "Together these used 50 vCPU-minutes."]}}